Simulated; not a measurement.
{"formula": "PrRu2Si2", "space_group": "I4/mmm", "property": "plasma frequency and Fermi velocity", "method": {"name": "r²SCAN", "program": "Our DFT code and BoltzTraP2 26.3.1", "known_error": "In our tests on 28 metals, its plasma frequencies missed the measured ones by 13% in the median and were mostly too high, most of all in the magnets Fe and FeSn, at 1.7 and 2.6 times the measured."}, "notes": ["BoltzTraP2 interpolated the bands from 210 irreducible k-points. The sums over the Fermi surface are at 300 K, without spin–orbit coupling. The plasma frequency is Drude's, unscreened. All electrons are taken to have one mean free path λ, which isn't calculated. Correlations that make electrons heavier are left out.", "The remaining notes are on the crystal's structure and ground state.", "Pr is calculated as trivalent, with its 4f electrons held in the core, so their moment and levels are left out. Its PAW file is pslibrary's, regenerated with an added f projector that was set by agreement with VASP."], "values": {"plasma_frequency_eV": 4.69, "rms_fermi_velocity_1e5_m_per_s": 6.04, "resistivity_times_mean_free_path_1e-16_ohm_m2": 14.4, "lowest_plasma_frequency_eV": 3.92, "highest_plasma_frequency_eV": 5.94, "resistivity_times_mean_free_path_along_best_axis_1e-16_ohm_m2": 9.74, "resistivity_times_mean_free_path_along_worst_axis_1e-16_ohm_m2": 18.9}, "structure": {"cell": {"a": 4.21, "c": 9.88}, "sites": [["Pr", "2a", 0, 0, 0], ["Ru", "4d", 0, 0.5, 0.25], ["Si", "4e", 0, 0, 0.361]], "relaxed_in": "r²SCAN", "starting_structure": "a calculated one from the Materials Project"}, "ground_state": {"method": "r²SCAN", "program": "our DFT code", "energy_above_hull_meV_per_atom": 0, "magnetic_order_without_4f_moments": "none"}, "notes_on_the_results": {"notes": ["The plasma frequency is 3.92 eV in the ab plane and 5.94 along c, with a root mean square of 4.69.", "The resistivity times λ is 18.9 × 10⁻¹⁶ Ω m² in the ab plane and 9.74 along c, with a harmonic mean of 14.4."]}, "run_times": {"this_property": ["Our DFT code, r²SCAN single point with band energies, 3 runs (5 atoms, 512 k-points): from 9 s (bands at 89 k-points) to 14 s (bands at 320 k-points) on 4 vCPUs (AMD EPYC), summing to 34 s.", "BoltzTraP2, band interpolation and Boltzmann transport, 2 runs (5 atoms, 5 bands): 9 s (210 irreducible k-points) and 12 s (89 irreducible k-points) on 4 vCPUs (AMD EPYC).", "Together these used 3.7 vCPU-minutes."]}}